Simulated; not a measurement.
{"material": "amorphous Ti₇₀Zr₃₀ oxide", "family": "amorphous high-κ oxides", "design": {"base": "Ti", "second": "Zr", "second_percent": 30, "third": null, "third_percent": 0, "fourth": null, "fourth_percent": 0, "nitrogen": 0}, "nominal_atomic_percent": {"O": 66.67, "Ti": 23.33, "Zr": 10.0}, "method": "One cell of this glass, which learned potentials quenched from the melt and DFT then relaxed. One cell's values scatter about the glass's. Springs kept the hot anions from pairing. So fast a quench leaves more disorder than a real glass has, and the composition may really crystallise or unmix. VASP then calculated the cells in r²SCAN+rVV10 at one k-point, without spin. A cell counts as relaxed if no force is over 0.15 eV/Å. A learned potential proposes how the ions follow a strain or a field, and directions in which it slides are pinned. That can leave one cell's modulus a fifth too high. The moduli are Voigt's averages, an upper bound. Neighbours are counted within 1.32 times the cation's usual distance to its three nearest anions, and their means are over the cations. The mean bond length averages each kind of bond's median. The formation energy is from the elements' crystals and molecules, whose runs had their own cutoff and k-meshes, with no correction. The electrons' responses are plain r²SCAN's. The spectrum is of independent electrons on a finer mesh, with the empty bands raised by HSE06's shift. Tauc's line is fitted where α is 30,000 to 200,000 per cm, and no gap is given where it ends well below the cells' lowest transitions. The index is at 633 nm, from ε∞ in a finite field, with that spectrum's dispersion.", "check_against_measurements": {"summary": "Against measurements on dense films and bulk glasses of oxides and oxynitrides, this method's mean error, and its root-mean-square error in a change, were: density 1% low and 5% (45 cases); Young's modulus 18% low and 21% (29 cases); index 1% high and 3% (34 cases); dielectric constant κ 3% low and 37% (76 cases); Tauc gap 13% low and 23% (31 cases, and 1 with no value). Over amorphous materials of all sorts, they were 1% high and 2% for 50 bond lengths, and 1% high and 13% for 53 coordination numbers. No formation energy or thermal conductivity was compared.", "properties": {"density": {"bar": "met", "least_change_taken_as_resolved": "12%"}, "Young's modulus": {"bar": "missed, with an error in a change of 21% (23% among films), against a bar of 11% and 64% for predicting no change", "least_change_taken_as_resolved": "26%"}, "refractive index": {"bar": "missed, with an error in a change of 4.1% among films, against a bar of 3.5% and 19% for predicting no change", "least_change_taken_as_resolved": "7%"}, "dielectric constant κ": {"bar": "missed, with an error in a change of 37% (45% among films), against a bar of 15% and 90% for predicting no change", "least_change_taken_as_resolved": "57%"}, "Tauc gap": {"bar": "missed, with an error in a change of 23%, against a bar of 9% and 39% for predicting no change", "least_change_taken_as_resolved": "26%"}, "mean bond length": {"bar": "missed, with an error in a change of 2.7% among films, against a bar of 2% and 22% for predicting no change", "least_change_taken_as_resolved": "4%"}, "mean coordination number": {"bar": "missed, with an error in a change of 13% (15% among films), against a bar of 10% and 69% for predicting no change", "least_change_taken_as_resolved": "17%"}}}, "known_limit": "In the comparison with measurements, five of nine films with much La or Zr had a calculated κ of 1.6 to 1.8 times the measured one, though two of LaLuO₃ had a third too little. So a rise in κ that comes from adding either may not be real.", "atoms_in_the_cell": {"O": 66, "Ti": 23, "Zr": 10}, "density_g_per_cm3": 4.319, "youngs_modulus_gpa": 121.518, "mean_coordination": 6.152, "mean_bond_length_angstrom": 2.019, "formation_energy_ev_per_atom": -3.394, "static_dielectric_constant": 25.029, "refractive_index": 2.312, "tauc_gap_ev": 4.111, "bulk_modulus_gpa": 115.905, "shear_modulus_gpa": 45.847, "electronic_dielectric_constant": 5.065, "hse06_gap_between_levels_at_gamma_ev": 4.135, "failures": [], "structure_from_the_learned_potential": {"cubic_cell_side_angstrom": 10.572, "positions_angstrom": {"O": [[4.781, 7.054, 6.729], [4.347, 1.322, 4.038], [7.333, 0.074, 5.894], [5.312, 1.426, 9.118], [0.578, 8.873, 3.426], [6.0, 5.569, 8.354], [10.546, 1.004, 2.333], [2.022, 4.721, 8.334], [10.559, 6.365, 9.347], [7.67, 8.332, 2.83], [7.819, 9.644, 8.256], [9.571, 5.98, 4.273], [7.703, 1.776, 7.914], [6.905, 3.495, 9.796], [2.682, 8.735, 5.34], [5.496, 1.857, 6.403], [2.229, 6.527, 3.996], [1.809, 0.578, 5.031], [10.478, 7.813, 6.794], [8.118, 7.029, 7.719], [1.089, 4.013, 4.968], [9.95, 10.365, 7.014], [7.635, 5.838, 2.516], [9.591, 3.441, 3.582], [9.749, 0.478, 4.636], [3.788, 4.158, 3.677], [5.385, 1.617, 1.339], [9.689, 3.604, 9.053], [0.992, 5.273, 2.201], [7.296, 0.344, 2.933], [1.364, 8.053, 0.708], [7.797, 4.44, 7.176], [9.204, 8.646, 4.88], [6.937, 9.023, 0.221], [5.992, 3.218, 3.401], [1.353, 1.68, 8.207], [2.923, 0.725, 1.75], [7.244, 5.484, 5.01], [9.985, 7.032, 1.858], [2.482, 6.794, 7.2], [1.388, 0.083, 10.53], [9.67, 0.96, 9.587], [10.135, 5.189, 7.075], [4.758, 9.572, 1.108], [5.455, 8.94, 8.531], [5.647, 6.877, 0.728], [7.824, 2.604, 5.325], [10.139, 2.499, 6.164], [3.982, 3.53, 0.996], [7.573, 0.888, 0.204], [5.198, 4.592, 6.124], [1.952, 2.727, 2.817], [10.096, 9.007, 9.291], [3.33, 9.142, 9.786], [4.751, 9.351, 4.116], [2.989, 8.252, 2.368], [4.301, 10.232, 6.714], [5.078, 6.495, 3.789], [8.965, 3.427, 0.95], [4.412, 3.792, 8.819], [3.953, 6.881, 9.298], [1.72, 9.58, 7.606], [9.351, 9.345, 1.008], [8.394, 6.575, 10.522], [1.286, 2.943, 0.059], [7.149, 7.864, 5.741]], "Ti": [[10.252, 7.739, 0.111], [5.501, 4.767, 4.295], [6.454, 6.285, 6.706], [8.593, 10.003, 9.962], [2.786, 9.582, 0.882], [5.139, 2.85, 10.29], [4.013, 2.559, 2.537], [6.329, 0.081, 1.368], [8.05, 7.072, 4.195], [3.817, 7.796, 3.979], [2.009, 4.671, 3.636], [0.999, 3.315, 8.903], [8.8, 1.252, 6.461], [3.942, 5.613, 8.109], [0.688, 0.053, 8.708], [1.325, 1.536, 1.234], [0.778, 6.357, 7.666], [8.514, 2.469, 10.113], [3.601, 10.479, 5.045], [8.596, 8.592, 6.813], [5.114, 8.334, 10.249], [1.209, 7.341, 2.558], [7.28, 7.216, 1.281]], "Zr": [[6.096, 0.198, 7.678], [8.635, 5.41, 8.806], [9.175, 4.281, 5.49], [9.479, 4.926, 2.249], [3.523, 8.538, 7.672], [0.494, 2.033, 4.247], [9.23, 9.834, 3.04], [6.134, 3.33, 7.623], [0.641, 9.402, 5.566], [6.404, 1.482, 4.527]]}}, "structure_relaxed_by_dft": {"cubic_cell_side_angstrom": 10.567, "positions_angstrom": {"O": [[4.79, 7.039, 6.772], [4.354, 1.298, 4.018], [7.336, 0.046, 5.899], [5.286, 1.496, 9.077], [0.583, 8.864, 3.425], [6.228, 5.655, 8.433], [10.553, 0.987, 2.331], [2.014, 4.727, 8.299], [10.536, 6.354, 9.344], [7.685, 8.317, 2.849], [7.81, 9.62, 8.256], [9.565, 5.988, 4.28], [7.708, 1.759, 7.907], [6.916, 3.495, 9.797], [2.694, 8.732, 5.315], [5.518, 1.852, 6.38], [2.23, 6.535, 3.981], [1.823, 0.582, 5.021], [10.512, 7.831, 6.792], [8.204, 7.019, 7.661], [1.122, 4.003, 4.982], [9.949, 10.364, 7.024], [7.636, 5.826, 2.524], [9.608, 3.438, 3.576], [9.761, 0.477, 4.643], [3.779, 4.128, 3.727], [5.387, 1.643, 1.328], [9.652, 3.604, 9.04], [0.983, 5.276, 2.211], [7.302, 0.338, 2.906], [1.332, 8.069, 0.72], [7.787, 4.374, 7.129], [9.194, 8.653, 4.887], [6.928, 9.001, 0.244], [5.978, 3.212, 3.438], [1.301, 1.704, 8.194], [2.917, 0.743, 1.748], [7.229, 5.469, 5.015], [9.969, 7.019, 1.851], [2.464, 6.816, 7.207], [1.413, 0.107, 10.503], [9.651, 0.943, 9.612], [10.127, 5.165, 7.063], [4.729, 9.615, 1.052], [5.435, 8.962, 8.563], [5.611, 6.897, 0.807], [7.857, 2.555, 5.272], [10.14, 2.503, 6.163], [3.974, 3.555, 1.012], [7.507, 0.869, 0.142], [5.171, 4.619, 6.207], [1.952, 2.738, 2.798], [10.089, 8.998, 9.283], [3.275, 9.047, 9.78], [4.768, 9.341, 4.084], [2.993, 8.249, 2.347], [4.327, 10.21, 6.694], [5.069, 6.47, 3.816], [8.977, 3.393, 0.953], [4.451, 3.889, 8.84], [4.003, 6.83, 9.285], [1.74, 9.616, 7.591], [9.336, 9.33, 1.008], [8.361, 6.562, 10.522], [1.265, 2.967, 0.045], [7.13, 7.865, 5.744]], "Ti": [[10.231, 7.714, 0.096], [5.48, 4.751, 4.346], [6.48, 6.301, 6.732], [8.562, 9.97, 9.969], [2.768, 9.589, 0.872], [5.149, 2.887, 10.305], [4.004, 2.553, 2.539], [6.313, 0.083, 1.346], [8.049, 7.069, 4.213], [3.821, 7.794, 3.948], [2.013, 4.677, 3.641], [0.967, 3.336, 8.884], [8.807, 1.256, 6.441], [3.897, 5.612, 8.055], [0.671, 0.055, 8.691], [1.316, 1.557, 1.226], [0.748, 6.348, 7.662], [8.524, 2.446, 10.092], [3.608, 10.459, 5.034], [8.613, 8.609, 6.805], [5.087, 8.3, 10.249], [1.196, 7.331, 2.543], [7.272, 7.21, 1.302]], "Zr": [[6.103, 0.204, 7.678], [8.53, 5.388, 8.792], [9.16, 4.276, 5.482], [9.467, 4.909, 2.232], [3.514, 8.543, 7.681], [0.509, 2.036, 4.242], [9.233, 9.827, 3.045], [6.112, 3.311, 7.633], [0.656, 9.406, 5.551], [6.413, 1.442, 4.509]]}}, "run_times": ["melt and quench on the learned potential PET-MAD-S 1.6 (with VASP's single points, to correct its pressure), 5 runs (99 to 102 atoms): 5,714 to 7,668 s each on 4 vCPUs (AMD EPYC).", "r²SCAN+rVV10 relaxation in VASP, 6 runs (99 to 102 atoms): 330 to 1,988 s each on 16 vCPUs (AMD EPYC, Intel Xeon).", "r²SCAN response to a field in VASP, 4 runs (99 to 102 atoms): 1,062 to 1,463 s each on 16 vCPUs (AMD EPYC, Intel Xeon).", "r²SCAN+rVV10 force constants in VASP, 4 runs (99 to 102 atoms): 502 to 1,420 s each on 16 vCPUs (AMD EPYC).", "r²SCAN+rVV10 elastic constants in VASP, 6 runs (99 to 102 atoms): 657 to 2,928 s each on 16 vCPUs (AMD EPYC, Intel Xeon).", "HSE06 levels in VASP, 4 runs (99 to 102 atoms): 178 to 358 s each on 16 vCPUs (AMD EPYC, Intel Xeon).", "r²SCAN optical spectrum in VASP, 4 runs (99 to 102 atoms): 709 to 1,083 s each on 16 vCPUs (AMD EPYC, Intel Xeon).", "melt and quench on the learned potential PET-MAD-S 1.6 (99 atoms): 8,247 s on 4 vCPUs (AMD EPYC)."]}